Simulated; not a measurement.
{"formula": "CaNi2O4", "space_group": "P2/c", "property": "electric field gradients and quadrupole couplings", "method": {"name": "r²SCAN+U (U = 2.4 eV on Ni)", "program": "our DFT code", "known_error": "In our tests on 74 crystals, none a known magnet or with a U, 83 quadrupole couplings lay typically 10% from the measured ones, but small ones can be far off, and in four salts with nearly degenerate d orbitals Fe's Mössbauer splittings were mostly 1.6 to 3 times too large."}, "notes": ["The gradients are for atoms at rest. Vzz is the tensor's principal value of largest size. A coupling is the size of eQVzz/h, for the isotope's tabulated quadrupole moment Q (Stone, IAEA, INDC(NDS)-0833, 2021). A site's number counts its element's sites in the structure's order.", "The gradients are those of the magnetic state, whose order, uneven filling of the orbitals or slight distortion can give a site a gradient or an asymmetry that the structure's symmetry forbids. Where it makes a site's atoms differ, the largest is given. An NQR line leaves out the hyperfine field of that order, which would split it.", "The remaining notes are on the crystal's structure and ground state.", "In our tests on oxides, the gap in r²SCAN with a U missed measured ones by 0.5 eV on average, and was about as often too wide as too narrow.", "r²SCAN+U can choose the wrong magnetic order, or give one to a crystal that really has none."], "caution": "Some of these results are doubtful; see the notes after them.", "values": {"sites": {"Ca1": {"Vzz_1e21_V_per_m2": -4.34, "asymmetry": 0.24, "isotope": "43Ca", "quadrupole_coupling_size_MHz": 4.28, "highest_NQR_line_MHz": 0.912}, "Ca2": {"Vzz_1e21_V_per_m2": -4.78, "asymmetry": 0.28, "isotope": "43Ca", "quadrupole_coupling_size_MHz": 4.72, "highest_NQR_line_MHz": 1.0}, "Ni1": {"Vzz_1e21_V_per_m2": -5.55, "asymmetry": 0.2, "isotope": "61Ni", "quadrupole_coupling_size_MHz": 21.7, "highest_NQR_line_MHz": 10.9}, "Ni2": {"Vzz_1e21_V_per_m2": 6.38, "asymmetry": 0.78, "isotope": "61Ni", "quadrupole_coupling_size_MHz": 25.0, "highest_NQR_line_MHz": 13.7}, "Ni3": {"Vzz_1e21_V_per_m2": -3.08, "asymmetry": 0.22, "isotope": "61Ni", "quadrupole_coupling_size_MHz": 12.0, "highest_NQR_line_MHz": 6.07}, "O1": {"Vzz_1e21_V_per_m2": -5.25, "asymmetry": 0.47, "Vzz_axis": "towards a neighbouring Ni", "isotope": "17O", "quadrupole_coupling_size_MHz": 3.25, "highest_NQR_line_MHz": 0.936}, "O2": {"Vzz_1e21_V_per_m2": -6.43, "asymmetry": 0.78, "Vzz_axis": "at 85° to its shortest bond (to Ni)", "isotope": "17O", "quadrupole_coupling_size_MHz": 3.98, "highest_NQR_line_MHz": 1.09}, "O3": {"Vzz_1e21_V_per_m2": -6.57, "asymmetry": 0.56, "Vzz_axis": "at 82° to its shortest bond (to Ni)", "isotope": "17O", "quadrupole_coupling_size_MHz": 4.06, "highest_NQR_line_MHz": 1.16}, "O4": {"Vzz_1e21_V_per_m2": 5.54, "asymmetry": 0.69, "Vzz_axis": "at 21° to its shortest bond (to Ni)", "isotope": "17O", "quadrupole_coupling_size_MHz": 3.43, "highest_NQR_line_MHz": 0.955}}}, "structure": {"cell": {"a": 5.842, "b": 4.942, "c": 11.935, "beta": 114.83}, "sites": [["Ca", "2e", 0, 0.1369, 0.25], ["Ca", "2f", 0.5, 0.5272, 0.25], ["Ni", "2a", 0, 0, 0], ["Ni", "2d", 0.5, 0, 0], ["Ni", "4g", 0.2418, 0.4961, 0.9916], ["O", "4g", 0.116, 0.3224, 0.0986], ["O", "4g", 0.1959, 0.1733, 0.9038], ["O", "4g", 0.3029, 0.1838, 0.586], ["O", "4g", 0.3862, 0.328, 0.3969]], "relaxed_in": "r²SCAN+U (U = 2.4 eV on Ni)", "starting_structure": "a calculated one from the Materials Project"}, "ground_state": {"method": "r²SCAN+U", "program": "our DFT code", "energy_above_hull_meV_per_atom": 7, "magnetic_order": "ferrimagnetic", "kind_of_order_is_decided_in_this_method": false}, "notes_on_the_results": {"notes": ["By Löwdin's projections, O2's p orbital along the axis of Vzz holds 1.79 electrons, and the two across it 1.62 each on average; O3's p orbital along the axis of Vzz holds 1.78 electrons, and the two across it 1.62 each on average; O4's p orbital along the axis of Vzz holds 1.59 electrons, and the two across it 1.73 each on average. These counts move charge from anions to cations, so they compare only between sites with like neighbours, and to about 0.03 electron. In our tests an imbalance of under 0.2 electron followed the gradient poorly.", "The gradient at Ni1, Ni2 and Ni3 is less sure than the known error says. In our repeats of gradients over 0.3 × 10²¹ V/m² that passed our other checks, our DFT code's and VASP's sizes differed by over a quarter at 17 of 48 sites of Ni and 12 of 44 of Ir, against 4% of all others.", "The remaining notes are on the crystal's structure and ground state.", "The magnetic order is undecided, since the lowest states are too close to rank with confidence.", "The electrons with a U may settle in several states, and this is the lowest that a search found in this cell."]}, "run_times": {"this_property": ["Our DFT code, r²SCAN+U single point with electric field gradients (28 atoms, 128 k-points, spin-polarised): 57 s on 16 vCPUs (AMD EPYC).", "Our DFT code, r²SCAN+U single point (28 atoms, 128 k-points, spin-polarised): 77 s on 16 vCPUs (AMD EPYC).", "Together these used 36 vCPU-minutes."]}}